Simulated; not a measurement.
{"series": "Decomposition of M(acac)3 in the gas", "what_changes": "the metal M", "about": "These values are gathered from the members' own records, and the series may have further members that aren't given here. A pair of members is compared in the methods that have both. The methods disagree on it if two put it in opposite orders, each by more than any stated margin, and it's otherwise too close to tell if one is within that margin. Signs are counted likewise. A percentage is null where the mean size is within the margin. Agreement between methods doesn't show that they're right.", "quantities": [{"quantity": "log10 of the forward rate per second of the first step of decomposition, or of a ceiling on it, at 300 °C", "methods_and_checks": ["Single points in Gaussian bases in the DFT code, on PBE0-D3(BJ) structures, for the single steps that a search with the learned potential OrbMol-v2 found likeliest. Saddles have transition-state theory's rates, and bonds that break without one a ceiling, from rejoining at every collision. The rates are for 10 Pa of the vapour in 100 Pa of N2, and are forward ones alone, so less is lost where the products rejoin. Surfaces, chains and routes of several steps aren't counted, and can be far faster. Against 5 measured rates of silanes' and aluminium alkyls' eliminations at high pressure, the rates were off by a mean factor of 18.1 in ωB97M-V, 19.8 in PBE0-D3(BJ) and 86.0 in r²SCAN-D4. As free-energy barriers, in ωB97M-V, 8 differences between them of over 0.2 eV (0.68 on average) were 29% off, and 100% had the right sign. So ωB97M-V missed our pass mark (tenfold, with differences under 50% off and 85% right in sign). No transition metal's rate was checked, nor the slowing at low pressure."], "members": [{"member": "Sc(acac)3", "note": "In ωB97M-V at 300 °C the fastest is Sc(acac)3 → Sc(CH3C(O)CHC(CH2)O)(acac) + Hacac, which has only a ceiling. It's for single molecules, with no oligomer counted.", "ωB97M-V": -7.0, "PBE0-D3(BJ)": -5.3, "r²SCAN-D4": -5.9, "ωB97M(2)": -7.3}, {"member": "Co(acac)3", "note": "In ωB97M-V at 300 °C the fastest is Co(acac)3 → Co(acac)2 + acac, which has only a ceiling. It's for single molecules, with no oligomer counted. Its own record has doubts.", "ωB97M-V": 6.5, "PBE0-D3(BJ)": 6.8, "r²SCAN-D4": 0.7, "ωB97M(2)": 0.1}, {"member": "Mo(acac)3", "note": "In ωB97M-V at 300 °C the fastest is Mo(acac)3 → Mo(acac)2(CH3) + CH3C(O)CHCO, which has only a ceiling. It's for single molecules, with no oligomer counted.", "ωB97M-V": -10.6, "PBE0-D3(BJ)": -9.9, "r²SCAN-D4": -7.9, "ωB97M(2)": -10.4}, {"member": "Ru(acac)3", "note": "In ωB97M-V at 300 °C the fastest is Ru(acac)3 → Ru(CH3C(O)CHCO)(acac)2 + CH3, which has only a ceiling. It's for single molecules, with no oligomer counted.", "ωB97M-V": -6.0, "PBE0-D3(BJ)": -5.6, "r²SCAN-D4": -3.1, "ωB97M(2)": -4.5}, {"member": "Rh(acac)3", "note": "In ωB97M-V at 300 °C the fastest is Rh(acac)3 → Rh(acac)2 + acac, which has only a ceiling. It's for single molecules, with no oligomer counted.", "ωB97M-V": -3.0, "PBE0-D3(BJ)": -2.9, "r²SCAN-D4": -5.8, "ωB97M(2)": -5.9}, {"member": "Ir(acac)3", "note": "In ωB97M-V at 300 °C the fastest is Ir(acac)3 → Ir(acac)2 + acac, which has only a ceiling. It's for single molecules, with no oligomer counted.", "ωB97M-V": -6.2, "PBE0-D3(BJ)": -5.6, "r²SCAN-D4": -6.4, "ωB97M(2)": -7.9}], "agreement": {"margin": 0.5, "all methods": {"on_each_member's_sign": {"agree": 5, "disagree": 0, "too_close_to_tell": 1}, "on_each_pair's_order": {"agree": 10, "disagree": 2, "too_close_to_tell": 3}}, "PBE0-D3(BJ) against ωB97M-V": {"on_each_member's_sign": {"agree": 6, "disagree": 0}, "on_each_pair's_order": {"agree": 12, "disagree": 0, "too_close_to_tell": 3}, "mean_difference": 0.633, "mean_absolute_difference_as_percent_of_the_mean_size": 9.7, "mean_absolute_difference_in_changes_between_members_as_percent_of_their_mean_size": 9.6}, "r²SCAN-D4 against ωB97M-V": {"on_each_member's_sign": {"agree": 6, "disagree": 0}, "on_each_pair's_order": {"agree": 11, "disagree": 1, "too_close_to_tell": 3}, "mean_difference": -0.35, "mean_absolute_difference_as_percent_of_the_mean_size": 39.4, "mean_absolute_difference_in_changes_between_members_as_percent_of_their_mean_size": 62.7}, "ωB97M(2) against ωB97M-V": {"on_each_member's_sign": {"agree": 5, "disagree": 0, "too_close_to_tell": 1}, "on_each_pair's_order": {"agree": 12, "disagree": 2, "too_close_to_tell": 1}, "mean_difference": -1.6, "mean_absolute_difference_as_percent_of_the_mean_size": 33.1, "mean_absolute_difference_in_changes_between_members_as_percent_of_their_mean_size": 51.4}}}]}